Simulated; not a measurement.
{"formula": "Y2NpN4", "space_group": "Pbam", "property": "magnetic ground state among collinear orders", "method": {"name": "r²SCAN", "program": "dft", "known_error": "On compounds of Ce, Yb and the actinides in our tests, it told rightly whether a magnet has a net moment or is an antiferromagnet in 29 of 41, and gave moments to 30 of 43 that have no magnetic order."}, "notes": ["The moments are spins alone, and a site's is that within a sphere whose radius is about 0.4 of its atom's shortest bond.", "A label such as N2 counts that element's sites, in the structure's order.", "The values with spin–orbit coupling rest on a further run, with no atom moved and the spins started along c. All the others leave it out. A small change in an actinide's spin doesn't show that the coupling matters little.", "A partly filled 5f shell has several states in r²SCAN, and a calculation can end in one that is up to 0.1 eV per atom above the lowest, with another gap and another ranking of the magnetic orders.", "The moments on neptunium are the spins alone, without the orbital moment, which opposes the spin and is usually as large or larger. The real moments on neptunium, and their order, may be quite different, or they may vanish.", "r²SCAN puts the filled 5f levels of neptunium too high and the empty ones too low, so the real gap may be much wider than r²SCAN's.", "With spin–orbit coupling a gap in r²SCAN is usually too narrow, so it needn't be nearer the real one than the gap without."], "caution": "Some of these results are doubtful; see the notes after them.", "structure": {"cell": {"a": 5.808, "b": 9.597, "c": 3.519}, "sites": [["Y", "4g", 0.0694, 0.3219, 0], ["Np", "2b", 0, 0, 0.5], ["N", "4g", 0.2307, 0.0473, 0], ["N", "4h", 0.1393, 0.807, 0.5]], "relaxed_in": "r²SCAN", "starting_structure": "a calculated one from the Alexandria database"}, "values": {"magnetic_order": "antiferromagnetic", "kind_of_order_is_decided_in_this_method": true, "net_moment_μB_per_formula_unit": 0.0, "site_moments_μB": {"Np": [1.02, -1.02], "N2": [0.05, -0.05]}, "with_spin_orbit": {"sizes_of_spin_moments_μB": {"Np": 0.93}}, "without_it_on_the_same_k_points": {"sizes_of_spin_moments_μB": {"Np": 1.02}}, "list_of_orders": [{"order": "the ground state's order (spins opposed in all of the Np–Np pairs at 3.52 Å, none at 5.61 Å and none at 5.81 Å)", "energy_meV_per_magnetic_atom": -9.4}, {"order": "spins opposed in all of the Np–Np pairs at 3.52 Å, half at 5.61 Å and all at 5.81 Å", "energy_meV_per_magnetic_atom": -7.4}, {"order": "spins opposed in all of the Np–Np pairs at 3.52 Å, half at 5.61 Å and none at 5.81 Å", "energy_meV_per_magnetic_atom": -6.0}, {"order": "spins opposed in all of the Np–Np pairs at 3.52 Å, all at 5.61 Å and none at 5.81 Å", "energy_meV_per_magnetic_atom": -2.6}, {"order": "parallel spins", "energy_meV_per_magnetic_atom": 0}]}, "ground_state": {"method": "r²SCAN", "program": "dft", "energy_above_hull_meV_per_atom": 0}, "notes_on_the_results": {"notes": ["By their coarse meshes of k-points, the list's energies can be several meV off.", "Spins are opposed in all of the Np–Np pairs at 3.52 Å. The spins form alternating (001) layers, 3.5 Å apart.", "This is the lowest state found from nine collinear starts. The list's distances and energies, per Np, are from rougher runs with fewer k-points, on the structure relaxed from parallel spins. With the full k-points, and relaxed only where that promised a gain, this state lies 9.4 meV per Np below parallel spins. Relaxing this order promised next to no gain, so its structure is the one to which the parallel start relaxed. The list leaves out further states, from −0.9 up."]}}